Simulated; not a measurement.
{"formula": "FrCu2Cl6", "space_group": "C2/m", "property": "magnetic ground state among collinear orders", "method": {"name": "r²SCAN+rVV10", "program": "dft", "known_error": "On insulators without a U in our tests, it told rightly whether a magnet has a net moment or is an antiferromagnet in 124 of 135, missed measured ordered moments by 0.4 μB on average, and gave an order to 9 of 22 that really have none."}, "notes": ["The moments are spins alone, and a site's is that within a sphere whose radius is about 0.4 of its atom's shortest bond.", "A label such as Cl1 counts that element's sites, in the structure's order.", "The values with spin–orbit coupling rest on a further run, with no atom moved and the spins started along c. All the others leave it out.", "Nearly all the compounds of Fr from which the hull is built are copies of like elements' compounds, so a missing competing phase is likelier than usual.", "r²SCAN binds monovalent Cu in halides too weakly against divalent Cu and the metal, by 0.3 to 0.5 eV for each Cu atom in our tests against measurement. So it makes the real CuCl, CuBr and CuI unstable, and halides with less Cu too stable."], "caution": "Some of these results are doubtful; see the notes after them.", "structure": {"cell": {"a": 10.344, "b": 5.895, "c": 7.585, "beta": 97.63}, "sites": [["Fr", "2a", 0, 0, 0], ["Cu", "4i", 0.357, 0, 0.5786], ["Cl", "4i", 0.1532, 0, 0.4535], ["Cl", "4i", 0.4296, 0, 0.3127], ["Cl", "4i", 0.3112, 0, 0.8516]], "relaxed_in": "r²SCAN+rVV10", "starting_structure": "a guess, made by putting other elements into another crystal's structure, with its cell estimated from like compounds, by learned potentials and a fit to DFT's volumes"}, "values": {"magnetic_order": "antiferromagnetic", "kind_of_order_is_decided_in_this_method": true, "net_moment_μB_per_formula_unit": 0.0, "site_moments_μB": {"Cu": [0.29, -0.29], "Cl1": [0.03, -0.03], "Cl2": [0.06, -0.06], "Cl3": [0.04, -0.04]}, "with_spin_orbit": {"sizes_of_spin_moments_μB": {"Cu": 0.29}}, "without_it_on_the_same_k_points": {"sizes_of_spin_moments_μB": {"Cu": 0.29}}, "list_of_orders": [{"order": "the ground state's order (spins opposed in none of the Cu–Cu pairs at 3.33 Å, none at 3.78 Å and all at 6.68 Å)", "energy_meV_per_magnetic_atom": -10.1}, {"order": "spins opposed in none of the Cu–Cu pairs at 3.33 Å, all at 3.78 Å and all at 6.68 Å", "energy_meV_per_magnetic_atom": -10.1}, {"order": "spins opposed in none of the Cu–Cu pairs at 3.33 Å, half at 3.78 Å and all at 6.68 Å", "energy_meV_per_magnetic_atom": -9.2}, {"order": "parallel spins", "energy_meV_per_magnetic_atom": 0}, {"order": "spins opposed in all of the Cu–Cu pairs at 3.33 Å, half at 3.78 Å and none at 6.68 Å", "energy_meV_per_magnetic_atom": 16.8}]}, "ground_state": {"method": "r²SCAN+rVV10", "program": "dft", "energy_above_hull_meV_per_atom": 10}, "notes_on_the_results": {"notes": ["By their coarse meshes of k-points, the list's energies can be several meV off.", "The crystal's relaxation moved far from the starting structure.", "Spins are parallel out to 5.95 Å, and opposed in all of the Cu–Cu pairs at 6.68 Å and in none at 6.77 Å. The spins form (001) layers 1.2 to 6.3 Å apart, two up and two down.", "This is the lowest state found from 18 collinear starts. The list's distances and energies, per Cu, are from rougher runs with fewer k-points, on the structure relaxed from parallel spins. With the full k-points, and relaxed only where that promised a gain, this state lies 10.2 meV per Cu below parallel spins. Relaxing this order promised next to no gain, so its structure is the one to which the parallel start relaxed. The list leaves out further states, from +0.5 up.", "In r²SCAN+rVV10, a gap as narrow as this crystal's is often half the real one, or less."]}}